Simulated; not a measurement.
{"formula": "Sc2Fe3Al", "space_group": "P6_3/mmc", "property": "Bader charges", "method": {"name": "r²SCAN, with Bader's analysis of the density", "program": "our DFT code", "known_error": "In our tests on over 100 crystals, our DFT code's and VASP's mean charges of an element differed by 0.01 e in the median, and by about 0.3 e at most, in perchlorates, where our DFT code's match a calculation with all the electrons."}, "notes": ["A Bader charge is not an oxidation state: in a salt it's usually smaller, and in an alloy it also counts how the atoms share the space.", "Our own script averages the atoms' charges, and gives any maximum of the density on a bond between two like atoms of a non-metal or metalloid to those atoms.", "Electrons between the atoms, as in an electride, count as an atom's unless the density has a maximum there.", "The remaining notes are on the crystal's structure and ground state.", "r²SCAN puts the magnetic metals Cr, Fe and Co too low in energy beside many of their compounds, so one that has been made can seem unstable, most of all where that element is among its competing phases.", "r²SCAN can give a metal moments that are too large, or that the real one lacks, and can choose the wrong order."], "values": {"mean_charges_e": {"Sc": 1.43, "Fe": -1.06, "Al": 0.32}, "mean_basin_volumes_Å3": {"Sc": 11.4, "Fe": 18.4, "Al": 13.7}}, "structure": {"cell": {"a": 5.09, "c": 8.172}, "sites": [["Sc", "4f", "1/3", "2/3", 0.0647], ["Fe", "6h", 0.8267, 0.6534, 0.25], ["Al", "2a", 0, 0, 0]], "relaxed_in": "r²SCAN", "starting_structure": "a calculated one from the Alexandria database"}, "ground_state": {"method": "r²SCAN", "program": "our DFT code", "energy_above_hull_meV_per_atom": 10, "magnetic_order": "antiferromagnetic"}, "run_times": {"this_property": ["Our DFT code, r²SCAN single point with Bader charges (12 atoms, 600 k-points, spin-polarised): 38 s on 16 vCPUs (AMD EPYC)."]}}